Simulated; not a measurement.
{"formula": "Y2FeC2", "space_group": "C2/m", "property": "band gap", "method": {"name": "HSE06, without phonons or spin–orbit coupling", "program": "dft", "known_error": "In our tests HSE06 closed several narrow gaps, of up to 0.3 eV, and an optical one of 0.75 eV. A zero can also be false where the real crystal has a lower symmetry."}, "notes": ["The remaining notes are on the crystal's structure and ground state.", "r²SCAN puts the magnetic metals Cr, Fe and Co too low in energy beside many of their compounds, so one that has been made can seem unstable, most of all where that element is among its competing phases.", "r²SCAN can give a metal moments that are too large, or that the real one lacks, and can choose the wrong order."], "values": {"band_gap_eV": 0.0}, "structure": {"cell": {"a": 10.935, "b": 5.051, "c": 6.768, "beta": 121.03}, "sites": [["Y", "4i", 0.0415, 0, 0.2782], ["Y", "4i", 0.3183, 0, 0.8956], ["Fe", "4i", 0.3703, 0, 0.3717], ["C", "4i", 0.1829, 0, 0.1056], ["C", "4i", 0.4835, 0, 0.7004]], "relaxed_in": "r²SCAN", "starting_structure": "a calculated one, made by putting other elements into a structure from the Materials Project or the Crystallography Open Database and relaxing it with the learned potential PET-OMat"}, "ground_state": {"method": "r²SCAN", "program": "dft", "energy_above_hull_meV_per_atom": 28, "band_gap_eV": 0.0, "magnetic_order": "antiferromagnetic"}, "run_times": {"this_property": ["HSE06 single point with band energies (20 atoms, 54 k-points, bands at 13 k-points, spin-polarised): 2.3 min on 16 vCPUs (Intel Xeon).", "HSE06 single point (20 atoms, 54 k-points, spin-polarised): 89 s on 16 vCPUs (Intel Xeon).", "Together these used 61 vCPU-minutes."]}}